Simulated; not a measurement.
{"formula": "BaSr2ZrO5", "space_group": "Immm", "property": "Seebeck coefficient against doping and temperature", "of": {"carriers": "electrons"}, "method": {"name": "Boltzmann equation at a constant relaxation time, on HSE06's bands with spin–orbit coupling, as our own script fitted them to its levels and r²SCAN's", "program": "The DFT code and BoltzTraP2 26.3.1", "known_error": "In our only tests with gaps over 1 eV in r²SCAN, on three oxides and TiCoSb, whose gaps reach 2.2 eV, it fell short of all 14 measured coefficients, typically by a third."}, "notes": ["BoltzTraP2 interpolated the bands from 210 k-points that symmetry leaves distinct, and misses further points near the edges by about 1 meV.", "Each mass is that of one parabolic band with as many electrons and the same conductivity or Seebeck coefficient.", "The values without an axis are for grains of all orientations side by side.", "While one sign of carrier conducts, the coefficient depends on how the relaxation time changes with energy, and not on its length. The second set of values has scattering in proportion to the density of states, which in doped crystals missed measurements by more, nearly always falling short, and sometimes had the wrong sign.", "The highest power factor is sought among the dopings of 10¹⁷ to 10²¹ per cm³ that give the coefficient the carriers' own sign, and leave the Fermi level within 0.5 eV of the gap.", "Doping only moves the Fermi level in the static crystal's bands, which is crude at 10²¹ per cm³. Phonon drag and polarons are left out, and whether the crystal can be so doped or so heated isn't calculated.", "The remaining notes are on the crystal's structure and ground state.", "The gap in r²SCAN is typically 20 to 30% too narrow, by our tests."], "values": {"net_doping_per_cm3": [1e+18, 1e+19, 1e+20, 1e+21], "seebeck_coefficient_microvolt_per_K": {"300 K": [-528, -332, -157, -48], "600 K": [-632, -434, -244, -91], "900 K": [-689, -491, -297, -123]}, "seebeck_coefficient_with_scattering_by_density_of_states_microvolt_per_K": {"300 K": [-461, -267, -103, -30], "600 K": [-566, -370, -185, -57], "900 K": [-627, -430, -238, -80]}, "seebeck_coefficient_by_axis_microvolt_per_K": {"a": {"300 K": [-509, -314, -146, -69], "600 K": [-643, -446, -262, -129], "900 K": [-728, -531, -339, -172]}, "b": {"300 K": [-529, -333, -157, -47], "600 K": [-631, -434, -243, -90], "900 K": [-688, -490, -296, -122]}, "c": {"300 K": [-530, -335, -158, -45], "600 K": [-630, -433, -242, -85], "900 K": [-684, -486, -290, -114]}}, "conductivity_over_relaxation_time_1e18_per_ohm_m_s": {"300 K": [0.027, 0.27, 2.5, 22], "600 K": [0.024, 0.24, 2.4, 22], "900 K": [0.023, 0.23, 2.3, 21]}, "conductivity_over_relaxation_time_by_axis_1e18_per_ohm_m_s": {"a": {"300 K": [0.0074, 0.073, 0.63, 6.7], "600 K": [0.0064, 0.064, 0.62, 7.3], "900 K": [0.0068, 0.068, 0.68, 8.0]}, "b": {"300 K": [0.022, 0.22, 2.1, 18], "600 K": [0.02, 0.2, 2.0, 18], "900 K": [0.019, 0.19, 1.8, 17]}, "c": {"300 K": [0.051, 0.51, 4.9, 42], "600 K": [0.047, 0.47, 4.6, 40], "900 K": [0.044, 0.43, 4.3, 38]}}, "fermi_level_above_the_conduction_band_bottom_eV": {"300 K": [-0.09, -0.03, 0.05, 0.23], "600 K": [-0.25, -0.12, 0.0, 0.22], "900 K": [-0.42, -0.24, -0.06, 0.2]}, "conductivity_mass_in_electron_masses": {"300 K": [1.1, 1.1, 1.1, 1.3], "600 K": [1.2, 1.2, 1.2, 1.3], "900 K": [1.2, 1.2, 1.2, 1.3]}, "seebeck_mass_in_electron_masses": {"300 K": [1.3, 1.3, 1.4, 1.6], "600 K": [1.5, 1.5, 1.5, 1.6], "900 K": [1.5, 1.5, 1.5, 1.6]}, "highest_power_factor_over_relaxation_time_1e10_W_per_m_K2_s": {"300 K": 6.6, "600 K": 19, "900 K": 33}, "doping_at_that_power_factor_per_cm3": {"300 K": 2e+20, "600 K": 5e+20, "900 K": 7e+20}, "seebeck_coefficient_at_that_power_factor_microvolt_per_K": {"300 K": -114, "600 K": -130, "900 K": -147}, "gap_of_these_bands_eV": 4.57}, "structure": {"cell": {"a": 4.08, "b": 6.102, "c": 11.984}, "sites": [["Ba", "2a", 0, 0, 0], ["Sr", "4j", 0.5, 0, 0.2838], ["Zr", "2c", 0.5, 0.5, 0], ["O", "2d", 0.5, 0, 0.5], ["O", "8l", 0, 0.2381, 0.3708]], "relaxed_in": "r²SCAN", "starting_structure": "a calculated one from the Alexandria database"}, "ground_state": {"method": "r²SCAN", "program": "dft", "energy_above_hull_meV_per_atom": 58, "magnetic_order": "none"}, "notes_on_the_results": {"notes": ["The bands are r²SCAN's, corrected by a fit to HSE06's own levels at 48 k-points. Near the edges the fit misses a point that is left out of it by about 4 meV, on average.", "The bands have a gap of 4.57 eV, against a gap of 3.55 eV in r²SCAN with spin–orbit coupling.", "Within 0.3 eV of their bottom, the conduction bands have minima at the zone-boundary point k = (0, 0, 1) (one valley) and at Γ (one valley, 0.29 eV higher). Here k is in the reciprocal axes of the conventional cell. Valleys with a barrier of under 15 meV between them count as one."]}, "run_times": {"this_property": ["r²SCAN+SOC single point with band energies, 5 runs (9 atoms, 72 k-points): from 9 s (bands at 12 k-points) to 31 s (bands at 143 k-points) on 16 vCPUs (Intel Xeon), summing to 75 s.", "Gaussian-process model of a hybrid's correction to the bands, 3 runs: 2 s each on 4 vCPUs (AMD EPYC), summing to 6 s.", "HSE06+SOC single point with band energies, 2 runs (9 atoms, 45 k-points, light settings): 55 s (bands at 16 k-points) and 71 s (bands at 20 k-points) on 16 vCPUs (Intel Xeon).", "BoltzTraP2, band interpolation and Boltzmann transport (9 atoms, 12 bands, 210 irreducible k-points): 8 s on 4 vCPUs (AMD EPYC).", "BoltzTraP2, band interpolation and search for valleys (9 atoms, 12 bands, 210 irreducible k-points): 2 s on 4 vCPUs (AMD EPYC).", "Together these used 55 vCPU-minutes."]}}